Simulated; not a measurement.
{"formula": "Mg4PdSn2", "space_group": "Cmmm", "property": "band gap", "method": {"name": "HSE06, without phonons or spin–orbit coupling", "program": "dft", "known_error": "In our tests HSE06 closed several narrow gaps, of up to 0.3 eV, and an optical one of 0.75 eV. A zero can also be false where the real crystal has a lower symmetry."}, "values": {"band_gap_eV": 0.0, "band_gap_with_spin_orbit_eV": null}, "structure": {"cell": {"a": 8.134, "b": 8.368, "c": 4.455}, "sites": [["Mg", "4e", 0.25, 0.25, 0], ["Mg", "4j", 0, 0.2105, 0.5], ["Pd", "2a", 0, 0, 0], ["Sn", "4h", 0.2851, 0, 0.5]], "relaxed_in": "r²SCAN", "starting_structure": "a calculated one from the Alexandria database"}, "ground_state": {"method": "r²SCAN", "program": "dft", "energy_above_hull_meV_per_atom": 138, "band_gap_eV": 0.0, "band_gap_with_spin_orbit_eV": 0.0, "magnetic_order": "none"}, "notes_on_the_results": {"notes": ["HSE06 with spin–orbit coupling wasn't run, since so plain a metal would have no gap with it either."]}, "run_times": {"this_property": ["HSE06 single point with band energies (7 atoms, 108 k-points, bands at 7 k-points): 23 s on 16 vCPUs (Intel Xeon)."]}}